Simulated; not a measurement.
{"formula": "Ba3CdTa2O9", "space_group": "P-3m1", "property": "point defect", "of": {"defect": "In on Cd's site"}, "method": {"name": "HSE06 supercell at one k-point, with the atoms held where r²SCAN left them after a search in PBEsol, and corrected for its size", "program": "VASP 6.6.1, with our DFT code for the band gap and the permittivities, and pydefect 0.10.1 for the correction"}, "notes": ["Charges from +1 to −1 were calculated, in a supercell of 90 atoms whose images lie 10.2 Å apart. There, at one mean-value k-point, away from Γ, VASP relaxed ten defect structures with PBEsol, and then, with r²SCAN, the best at each charge that the defect held. A relaxation stops, often at its first step in the second functional, once it is predicted to gain under 4 meV more in the first or 8 meV in the second, and that gain is counted. One that runs out of steps may have up to 50 meV left. The size correction (after Kumagai and Oba) uses a static permittivity of 32 to 52 by axis.", "Only the nearest neighbours are listed, so longer bonds may be left out.", "In such a compound of Ta, HSE06's gap may be too wide as well as too narrow, and the levels' depths err with it.", "The remaining notes are on the crystal's structure and ground state.", "In a wide-gap oxide of Ti, V, Nb, Ta, Mo or W, the gap in r²SCAN is typically 0 to 15% below the measured edge of absorption, by our tests.", "With spin–orbit coupling a gap in r²SCAN is usually too narrow, so it needn't be nearer the real one than the gap without."], "caution": "Some of these results are doubtful; see the notes after them.", "structure": {"cell": {"a": 5.885, "c": 7.273}, "sites": [["Ba", "1a", 0, 0, 0], ["Ba", "2d", "1/3", "2/3", 0.3369], ["Cd", "1b", 0, 0, 0.5], ["Ta", "2d", "1/3", "2/3", 0.832], ["O", "3e", 0.5, 0, 0], ["O", "6i", 0.1767, 0.8233, 0.6864]], "relaxed_in": "r²SCAN", "starting_structure": "a calculated one from the Materials Project"}, "values": {"host_band_gap_eV": 5.09, "stable_charges": [1, -1], "further_charges_may_be_stable": true, "transition_levels": [{"charges": "+1/-1", "above_valence_band_eV": 4.93, "below_conduction_band_eV": 0.16}]}, "ground_state": {"method": "r²SCAN", "program": "our DFT code", "energy_above_hull_meV_per_atom": 0, "magnetic_order": "none"}, "notes_on_the_results": {"notes": ["VASP then ran HSE06 on three of the defect's structures and on the perfect cell, with the atoms held. Those are the states that were stable in r²SCAN or might become so, and the hybrid hasn't tested any other charge. The valence-band top is the perfect cell's highest level, moved by r²SCAN's step from its k-point to the true top, and the gap of 5.1 eV is HSE06's by our DFT code. These values leave out spin–orbit coupling, which narrows the ground state's gap by 0.14 eV.", "As the Fermi level rises through the gap, the defect's charge goes from +1 to −1. (+1/−1) lies 4.93 eV above the valence-band top and 0.16 eV below the conduction-band bottom. It takes more than one electron at once, but there the charge 0 lies 0.08 eV higher, so near that a negative U isn't shown.", "Counting from the valence-band top, the study from r²SCAN's energies, in the same gap, has (+1/0) at 4.82 eV. That study's energy at a charge of 0 isn't plain r²SCAN's, whose self-interaction tends to spread a carrier. The trapped electron's energy is taken from its orbital, as calculated in the same structure without that carrier. Not all of that study's levels are settled.", "At a charge of +1, it has 6 O at 2.17 Å, where Cd had 6 O at 2.25 Å. At a charge of −1, it has 6 O at 2.37 to 2.41 Å, where Cd had 6 O at 2.25 Å.", "No starting structure put a second electron into the first one's distortion, so a state with two may lie lower than any here, which would deepen its level or add one."], "on_the_method": {"known_error": "Twenty donors' levels were 0.13 eV from measured ones on average, but the eight deeper than 0.1 eV were 0.3 off and the worst 1.2."}}, "run_times": {"this_property": ["Our DFT code, r²SCAN single point (15 atoms, 4×4×4 k-mesh): 4 s on 4 vCPUs (AMD EPYC 9R45).", "Our DFT code, HSE06 single point with band energies (15 atoms, 36 k-points, bands at 3 k-points): 76 s on 16 vCPUs (Intel Xeon).", "Our DFT code, r²SCAN single point with band energies (15 atoms, 100 k-points, bands at 4 k-points): 16 s on 4 vCPUs (Intel Xeon).", "Our DFT code, r²SCAN DFPT Γ-point phonons, permittivity and Born charges with their ground state (15 atoms, 4×4×4 k-mesh, further k-points of its own for the field's response): 34 s on 16 vCPUs (AMD EPYC).", "pydefect, finite-size charge corrections, 18 runs: 1 to 4 s each on 4 vCPUs, summing to 43 s.", "Its runs, timed or not, include those on the perfect crystal, and the semilocal search for the defect's structures."]}}